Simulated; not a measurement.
{"formula": "C18H14FNO3S", "space_group": "P-1", "property": "refractive index and optical absorption", "method": {"name": "r²SCAN+rVV10 by independent particles, moved to HSE06's gap, without excitons, local fields, phonons or spin–orbit coupling", "program": "dft", "known_error": "In our tests on three crystals of molecules or rare-gas atoms the refractive index was 6 to 9% too high, partly because their relaxed cells are denser than the measured ones."}, "notes": ["Local fields, which are strong in a molecule or a molecular ion, would lower the index most along its bonds, and can halve the birefringence, though they hardly changed a carbonate's.", "The onsets rest on HSE06's gap, which is too narrow in such crystals, and leave out excitons, which lower a real edge and so take back much of that error, or reverse it. In our two tests, that gap lay 0.3 and 0.4 eV above the measured edge of absorption.", "Coordinates of k are in the reciprocal axes of the conventional cell.", "The remaining notes are on the crystal's structure and ground state.", "In a crystal of molecules, the gap in r²SCAN+rVV10 was typically 35 to 45% narrower than by G₀W₀ in our tests."], "structure": {"cell": {"a": 8.081, "b": 9.419, "c": 11.314, "alpha": 102.22, "beta": 108.69, "gamma": 103.03}, "sites": [["C", "2i", 0.0335, 0.4785, 0.1854], ["C", "2i", 0.0666, 0.3513, 0.1241], ["C", "2i", 0.1469, 0.6229, 0.2026], ["C", "2i", 0.2113, 0.3631, 0.0817], ["C", "2i", 0.2095, 0.1689, 0.6391], ["C", "2i", 0.2229, 0.1206, 0.5185], ["C", "2i", 0.2358, 0.3228, 0.6951], ["C", "2i", 0.2285, 0.8153, 0.6943], ["C", "2i", 0.2341, 0.7726, 0.5707], ["C", "2i", 0.2621, 0.2276, 0.4561], ["C", "2i", 0.2741, 0.4287, 0.6307], ["C", "2i", 0.2868, 0.3813, 0.5098], ["C", "2i", 0.2925, 0.638, 0.161], ["C", "2i", 0.3253, 0.5082, 0.1014], ["C", "2i", 0.3897, 0.8614, 0.8056], ["C", "2i", 0.3997, 0.7755, 0.5569], ["C", "2i", 0.4399, 0.1819, 0.3317], ["C", "2i", 0.4444, 0.1381, 0.2066], ["H", "2i", 0.0806, 0.5374, 0.783], ["H", "2i", 0.1191, 0.724, 0.2472], ["H", "2i", 0.0998, 0.8147, 0.7047], ["H", "2i", 0.1083, 0.7363, 0.484], ["H", "2i", 0.18, 0.087, 0.6898], ["H", "2i", 0.1612, 0.0396, 0.1072], ["H", "2i", 0.2041, 0.0016, 0.4732], ["H", "2i", 0.2287, 0.3597, 0.7902], ["H", "2i", 0.2952, 0.5488, 0.6743], ["H", "2i", 0.316, 0.4615, 0.4575], ["H", "2i", 0.3812, 0.75, 0.1739], ["H", "2i", 0.3879, 0.8963, 0.9026], ["H", "2i", 0.4043, 0.7424, 0.4606], ["H", "2i", 0.4382, 0.5193, 0.0689], ["O", "2i", 0.0668, 0.1073, 0.8905], ["O", "2i", 0.2711, 0.179, 0.3341], ["O", "2i", 0.4031, 0.2444, 0.9711], ["N", "2i", 0.2776, 0.09, 0.0945], ["S", "2i", 0.2404, 0.1958, -0.0029], ["F", "2i", 0.045, 0.7884, 0.8968]], "relaxed_in": "r²SCAN+rVV10", "starting_structure": "a measured one from the Crystallography Open Database"}, "values": {"refractive_index_at_long_wavelengths": 1.77, "electronic_permittivity": 3.12, "refractive_index_at_589_nm": 1.81, "refractive_index_at_589_nm_by_polarisation": {"at 52° from c": 1.72, "at 39° from b": 1.8, "at 39° from c": 1.9}, "birefringence_at_long_wavelengths": 0.164, "birefringence_at_589_nm": 0.18, "abbe_number": 24, "onset_of_direct_absorption_at_1_per_μm_eV": 4.33, "onset_above_band_gap_eV": 0.11, "onset_of_direct_absorption_at_10_per_μm_eV": 4.9, "direct_absorption_at_589_nm_per_μm": 0, "efficiency_of_an_ideal_solar_cell_0.5_μm_thick_by_direct_absorption_percent": 0.0}, "ground_state": {"method": "r²SCAN+rVV10", "program": "dft", "energy_above_hull_meV_per_atom": 268, "magnetic_order": "none"}, "notes_on_the_results": {"notes": ["Every transition is moved up by 0.81 eV, which makes the least direct gap 4.28 eV, as in HSE06. The band gap in HSE06 is 4.21 eV, and without phonons nothing is absorbed between the two.", "The transition across r²SCAN+rVV10's least direct gap, at a point near k = (−0.35, 0.5, 0.4), is weak: its Kane energy 2|p|²/m is 0.01 eV, as a mean over polarisations. The first transition at that point whose mean Kane energy is 1 eV or more lies 1.02 eV higher.", "Some polarisation reaches 1 per μm at 4.31 eV, and at 4.85 eV all of them do, a spread of 0.55 eV. The first polarisation lies at 22° from b and the last at 19° from b, 20° apart. In between, the strongest absorption falls back to 0.01 per μm, at 4.56 eV.", "Up to 11 eV, the mean ε₂, smoothed by 0.1 eV, has peaks of 6.3 at 5.9 eV and 0.77 at 7.9 eV."]}, "run_times": {"this_property": ["HSE06 single point with band energies (76 atoms, 8 k-points, bands at 5 k-points): 45 s on 32 vCPUs (Intel Xeon).", "r²SCAN+rVV10 single point with independent-particle optics (76 atoms, 36 k-points, 305 bands, k·p interpolation between the k-points): 63 s on 16 vCPUs (AMD EPYC).", "r²SCAN+rVV10 single point with independent-particle optics (76 atoms, 36 k-points, 1 k-point for the optics, 106 empty bands): 38 s on 16 vCPUs (AMD EPYC).", "Together these used 51 vCPU-minutes."]}}